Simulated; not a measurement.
{"formula": "Ag2AlBS4", "space_group": "I-4", "property": "surface energy and band edges", "of": {"face": "(1 1 0)", "terminations": ["S, with AgAl at 0.38 Å beneath it as cut", "S, with AgB at 0.16 Å beneath it as cut"]}, "method": {"name": "r²SCAN on a slab, with HSE06 for the band edges that are marked so", "program": "dft", "known_error": "In our tests on ten faces, ionisation energies were on average 0.4 eV off in HSE06 and 0.8 in r²SCAN, and up to 1.1 and 1.7 too low (MgO), and seven faces' affinities 0.3 and 0.4 eV off on average, and up to 0.9 and 1.2; the surface energy is untested."}, "notes": ["The band edges are the crystal's own, and leave out the face's states in the gap, which either side may hold.", "The cut breaks 5.3 Ag–S (2.52 to 2.60 Å), 2.7 Al–S (2.26 Å) and 2.7 B–S (1.94 Å) bonds per nm², for the two new faces together.", "The slab's two sides differ, so its energy and stress are their means, and any pair of numbers is in the order of the terminations.", "The slab is bare and stoichiometric. A learned potential (PET-OMat) chose its cut and starting positions, from which r²SCAN relaxed it, with its middle held. A reconstruction may have been missed.", "The remaining notes are on the crystal's structure and ground state.", "r²SCAN puts Cu's and Ag's filled d levels too high, so such a compound's gap is typically 0.6 to 1.1 eV too narrow, and can close."], "values": {"mean_surface_energy_J_per_m2": 0.44, "ionisation_energy_eV": [6.04, 6.07], "electron_affinity_eV": [3.48, 3.51], "ionisation_energy_hse06_eV": [6.51, 6.54], "electron_affinity_hse06_eV": [3.28, 3.31], "empty_surface_states_below_conduction_bottom_eV": 0.17, "mean_tensile_surface_stress_averaged_over_directions_N_per_m": 0.7, "outer_atoms_move_out_from_slab_middle_A": [{"S": 0.29}, {"S": 0.29}]}, "structure": {"cell": {"a": 5.59, "c": 9.546}, "sites": [["Ag", "2a", 0, 0, 0], ["Ag", "2c", 0, 0.5, 0.25], ["Al", "2b", 0, 0, 0.5], ["B", "2d", 0, 0.5, 0.75], ["S", "8g", 0.1821, 0.2784, 0.6353]], "relaxed_in": "r²SCAN", "starting_structure": "a calculated one from the Alexandria database", "slab": {"atoms": 40, "thickness_A": 19.8, "surface_cell": {"a": 6.2, "b": 6.2, "gamma": 100.7}}}, "ground_state": {"method": "r²SCAN", "program": "dft", "energy_above_hull_meV_per_atom": 28, "magnetic_order": "none"}, "run_times": {"this_property": ["The learned potential PET-OMat, first guess at the structure, which DFT may not use (8 atoms): 13 s on 4 vCPUs (Intel Xeon).", "The learned potential PET-OMat, screening and relaxations of candidate slabs, 3 runs (at most 128 atoms): from 92 s (1 face) to 8.5 min (13 faces) on 16 vCPUs (AMD EPYC), summing to 12 min.", "r²SCAN single point, 10 runs (cell with vacuum): from 14 s (48 atoms, 3 k-points) to 60 s (72 atoms, 8 k-points) on 16 vCPUs, summing to 5.2 min.", "r²SCAN single point, 5 runs: from 12 s (8 atoms, 80 k-points) to 21 s (8 atoms, 112 k-points) on 4 vCPUs, summing to 83 s.", "r²SCAN relaxation in a fixed cell, 6 runs (cell with vacuum): from 20 s (24 atoms, 9 k-points, 6 steps) to 76 s (72 atoms, 6 k-points, 7 steps) on 16 vCPUs, summing to 3.8 min.", "r²SCAN single point with band energies, 3 runs (cell with vacuum): from 60 s (40 atoms, 16 k-points, bands at 20 k-points) to 2.4 min (72 atoms, 8 k-points, bands at 22 k-points) on 16 vCPUs (AMD EPYC), summing to 4.5 min.", "r²SCAN single point with band energies (8 atoms, 4×4×4 k-mesh, bands at 1 k-point): 6 s on 4 vCPUs (AMD EPYC).", "HSE06 single point with band energies (8 atoms, 4×4×4 k-mesh, bands at 1 k-point): 12 s on 16 vCPUs (AMD EPYC).", "HSE06 single point, 3 runs (cell with vacuum): from 2.5 min (24 atoms, 4 k-points) to 4.9 min (48 atoms, 3 k-points) on 16 vCPUs (AMD EPYC), summing to 11 min.", "Together these used 10 vCPU-hours.", "These runs were for 3 cuts of its faces together."]}}